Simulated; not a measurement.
{"defect": "a dangling bond on Si, backed by three Si (a centre of the Pb family)", "passivant": "H", "place": "1.1 Å into the Si from interface 1, Si(001) under SiO₂", "stack": "SiO₂ on Si(001) (model 2)", "series": ["one dangling bond's passivants (at H132, a dangling bond on Si, backed by three Si (a centre of the Pb family)) in a stack of SiO₂ on Si(001) (model 2), by the passivant", "H on the dangling bonds in a stack of SiO₂ on Si(001) (model 2)"], "model": "The clean cell has 257 atoms and is 12.2 × 12.2 Å in the plane. It repeats 18 Å of Si and 12 Å of amorphous SiO₂, with no vacuum. In the plane the Si has r²SCAN's lattice constant (a = 5.444 Å). The film is one small, fully bonded network of about 2.2 g/cm³, which stands in for the glass. The channel's atoms with one, two and three bonds to O number 5, 4 and 3 at interface 1, and 3, 4 and 5 at interface 2. The cell is one of 48 networks that were annealed by switching bonds under a model of springs, with six H atoms on chosen sorts of site. The learned potential PET-MAD relaxed the lowest, and r²SCAN chose among eight for a low energy, a clean gap, a small field in the channel and a usual density. The cell was aged until 47 anneals and pushes with PET-MAD proposed nothing that r²SCAN put 0.01 eV lower. r²SCAN then relaxed its atoms and its period. A real interface has many local structures, and this is only one.", "method": "Plane-wave PAW DFT in our DFT code, with waves that fade out about a cutoff of 510 eV and end at 561, the one k-point (¼, ¼, ¼) and 0.01 eV of Gaussian smearing. The meta-GGA r²SCAN and the screened hybrid HSE06 each relaxed all the atoms, at a fixed lattice. The learned potential PET-MAD, which knows no charge, relaxed 10 starts of the bare defect and 12 with the passivant, and proposed their forms. Rough neutral single points, and then the relaxed states' orbitals, suggested which charges could be stable with the Fermi level between about -1.6 and 2.7 eV on HSE06's scale below. No charge past ±4 was tried, nor past ±2 in a cell that differs from the clean one only by an O atom or an added H. r²SCAN relaxed the likeliest forms, and any that were built by rule, with the charge +1, 0 or −1 when bare and 0 with the passivant. In each charge that the passivated one held, it also relaxed any new form among the lowest two that another learned potential found from those forms and 32 or more distortions. HSE06 relaxed the lowest of them, and further starts. Each charge's lowest state was then solved again with a free spin and a search for lower electronic states. A charge counts only if it stays at the defect, and its periodic images are removed by this study's own solution of Komsa and Pasquarello's model for layered dielectrics. The single points are only of the charges that HSE06 holds. So small a cell can't show a shallow level. A layer's band edges are calculated apart, in the same functional on a k-mesh, and lined up by the potential at its inner atoms. They are the bulk material's, and lack a thin layer's confinement, though a monolayer's are those of the lone sheet. A crystal's have r²SCAN's shift from spin–orbit coupling, which nothing else has, and a glass's lie in the tails of its bands. No energy has vibrations or temperature.", "known_errors": "Against 10 measured activation energies of H₂'s reaction with dangling bonds and of the H's loss, with zero-point terms, HSE06 was 0.35 eV off on average (16% of their size). That missed our marks, but beat predicting no change between like cases. The others' mean misses were: HISS 0.36 eV (17%), r²SCAN 0.39 eV (18%). At the Si and Ge of a channel, its barriers counted from H₂ in the gas were on average 0.33 eV too low (21%), and its energies to free an H atom 0.48 eV too high (18%). Some of the measured barriers count from H₂ dissolved in the oxide, which could move that first error by 0.1 eV (6%) either way. Those are all in Si, SiGe, SiC or SiO₂, and no other material's, passivant's or step's energy was checked. r²SCAN's anharmonic X–H stretches were on average 2.6% from 12 measured ones, some of them on free surfaces. That failed our check, as it did no better between like cases than predicting no change. Against 10 measured levels of dangling bonds at Si and SiC under SiO₂, HSE06 was 0.58 eV off on average (28% of the gap). That failed our check, as it did no better between like cases than predicting no change. On Si its +1/0 levels were on average 0.31 eV too low (28%), and its 0/−1 levels 0.13 eV too high (12%). On SiC those of a C adatom over a second-layer C, which may not be the measured centre, were 2.01 eV too high (62%). Against 46 measured levels of main-group defects in bulk crystals, placed in the middle of such stacks' channels, HSE06 gave a value for 43, and was 0.13 eV off on average (7% of the gap). That missed our marks, but beat predicting no change between like cases. Against 24 measured levels of transition metals placed likewise, HSE06 was 0.18 eV off on average (13% of the gap). That passed our check. Against 9 measured levels in insulators, which are less surely assigned, HSE06 gave a value for 7, and was 0.54 eV off on average (8% of the insulator's calculated gap), mostly too low. That missed our marks, but beat predicting no change between like cases. Against 36 measured valence offsets at insulators, HSE06 was 0.73 eV off on average (36% of their size), mostly too low. That missed our marks, but beat predicting no change between like cases. HSE06's isotropic hyperfine couplings were a median of 22% from 9 measured ones. That missed our marks, but beat predicting no change between like cases. This stack's HSE06 barrier for holes from Si into amorphous SiO₂, as a mean over its interfaces, is 0.73 eV (16%) under the median of 4 laboratories' measurements. This stack's HSE06 barrier for electrons from the valence edge of Si into amorphous SiO₂, as a mean over its interfaces, is 0.51 eV (12%) under the median of 2 laboratories' measurements. A 4×4 k-mesh moved r²SCAN's formation energies of seven defects by up to 0.03 eV (about 1%) in a stack on Si that is 12 Å wide, and a Si vacancy's by 0.18 eV (about 5%) in one of 11 Å. The search for forms had one round unless the method says two, and it can miss a lower one, above all in a glass. After one round, a harder search put some charge over 0.1 eV lower in r²SCAN in 18 of 70 random defects, by 0.55 eV on average (19% of those formation energies) and up to 1.3. After two, a third round did so in 8 of 50 others, by 0.47 eV on average (23% of those formation energies) and up to 1.0. A state with fewer than two unpaired electrons had our DFT code's light search for lower electronic states, and its standard one lowered none of 180 such states. In 139 defects, VASP's r²SCAN levels on the same structures differed by 0.02 eV on average (0.8% of the first layer's HSE06 gap). In 73 cases drawn at random, a wider search from another seed found a passivated form over 0.1 eV lower in r²SCAN for 21, by up to 3.44 eV (74% of its binding energy). In 69 cases, VASP's r²SCAN binding energy on the same structures differed by 0.03 eV on average (0.5%).", "notes": ["The passivated site is the clean stack's own, which was built round this H.", "In each charge the search preferred forms in which the passivant stays as a cap on that atom. One with other bonds can be lower.", "The lone interstitial: In HSE06's charge +1 it brings the new bonds Si45–H258 and Si54–H258. In HSE06's charge −1 it brings the new bond Si54–H258.", "Bare: At a level outside the gap of Si, one of the two charges would in time give its carrier to those bands. It stays at the defect here, since this thin cell's gap is wider or its own atoms hold it.", "With the passivant: No other charge was run, as no form had an orbital at the defect that could take one in that range. This cell can't show a shallow level.", "The interstitial H that some binding energies count from isn't at the named place in every charge. In HSE06 its charge −1 lies 8.9 Å into the Si."], "conventions": "Edges, levels and orbitals count from each functional's own valence edge of Si, where that layer comes nearest to the bare defect, though a lone interstitial inside that layer counts from the edge at its own place. A built-in field makes that edge vary with depth, which moves any energy that changes the charge. A binding energy is what it takes to remove the passivant, and a reaction energy is negative where passivation gives energy off. An energy at an edge or at mid-gap has the Fermi level there in Si, and each defect in its lowest held charge. Atoms keep their numbers in the clean stack, added ones follow those, and z runs across the layers. Each near atom is at its periodic image nearest the defect, so a bond may cross the cell's edge. An IAO charge is an atom's charge in our DFT code's intrinsic atomic orbitals.", "band_edges_eV": {"HSE06": {"Si": {"valence": 0.0, "conduction": 1.13}, "amorphous SiO₂": {"valence": -3.76, "conduction": 3.71}}, "HISS": {"Si": {"valence": 0.0, "conduction": 1.41}, "amorphous SiO₂": {"valence": -4.24, "conduction": 4.3}}, "TASK": {"Si": {"valence": 0.0, "conduction": 1.0}, "amorphous SiO₂": {"valence": -3.48, "conduction": 5.02}}, "r²SCAN": {"Si": {"valence": 0.0, "conduction": 0.76}, "amorphous SiO₂": {"valence": -3.16, "conduction": 3.2}}, "G₀W₀ from HSE06, in the bulk crystal, on HSE06's scale, with no like correction to the defect's levels": {"known_error": "G₀W₀'s edges aren't shown to be better than the hybrids'. It has no vertex terms or vibrations, its gap of Si is 1.41 eV, or 26% over the 1.12 measured at room temperature, and a start from r²SCAN made seven crystals' gaps 6 to 15% narrower.", "Si": {"valence": -0.55, "conduction": 0.86}}}, "binding_energy_eV": {"against a free H atom": {"with both in charge 0": {"HSE06": 3.34, "HISS": 3.41, "r²SCAN": 3.36}, "at the valence edge": {"HSE06": 3.34, "HISS": 3.41, "r²SCAN": 3.36}, "at mid-gap": {"HSE06": 3.34, "HISS": 3.41, "r²SCAN": 3.36}, "at the conduction edge": {"HSE06": 3.21, "HISS": 3.31, "r²SCAN": 3.33}}, "against interstitial H, as found at one place 7.0 Å into the Si": {"at the valence edge, where HSE06 gives that the charge +1": {"HSE06": 1.92, "r²SCAN": 2.05}, "at mid-gap, where HSE06 gives that the charge +1": {"HSE06": 2.48, "r²SCAN": 2.43}, "at the conduction edge, where HSE06 gives that the charge −1": {"HSE06": 2.18, "r²SCAN": 2.35}}}, "reaction_energy_at_mid-gap_eV": {"exchanging atoms with H₂ molecules": {"HSE06": -1.08, "HISS": -1.15, "r²SCAN": -1.02}}, "effect on the gap of Si": {"bare, it has a deep level in the gap; with the passivant, it is neutral across the gap": ["HSE06", "HISS", "r²SCAN"]}, "lowest_held_charges_as_the_Fermi_level_rises_through_that_gap": {"bare": {"HSE06": ["0", "−1"], "HISS": ["0", "−1"], "TASK": ["0", "−1"], "r²SCAN": ["0", "−1"]}, "passivated": {"HSE06": ["0"], "HISS": ["0"], "r²SCAN": ["0"]}}, "charge_transition_levels_eV": {"bare": {"+1/0": {"HSE06": -0.08, "HISS": -0.01, "TASK": -0.32, "r²SCAN": -0.27}, "0/−1": {"HSE06": 0.99, "HISS": 1.31, "TASK": 0.81, "r²SCAN": 0.73}}, "passivated": "No deep level was found."}, "agreement_of_the_functionals": {"spread_of_the_binding_energy_at_mid-gap": "0.07 eV, or 2% of HSE06's binding energy", "all_give_the_reaction_with_the_elements_one_sign": true, "all_give_one_effect_on_the_gap": true}, "bare_at_mid-gap_in_HSE06": [{"charge": "0", "net_spin_moment_mu_B": 1, "atoms": [{"atom": "Si123", "bonds_angstrom": {"Si113": 2.343, "Si112": 2.364, "Si131": 2.388}, "bond_angles_degrees": [107.0, 109.9, 119.4], "iao_charge": -0.1, "iao_charge_in_the_clean_stack": 0.01}], "largest_move_of_a_host_atom_angstrom": {"within 5 Å": 0.09, "beyond": 0.05}, "hirshfeld_spins": {"Si123": 0.57}, "hyperfine_couplings_MHz": [{"atom": "Si123", "isotope": "Si-29", "isotropic": -230.9, "principal_values": [-371.1, -161.4, -160.2]}, {"atom": "Si104", "isotope": "Si-29", "isotropic": -50.8, "principal_values": [-59.4, -47.6, -45.5]}, {"atom": "Si128", "isotope": "Si-29", "isotropic": -46.4, "principal_values": [-54.9, -43.0, -41.4]}, {"atom": "Si131", "isotope": "Si-29", "isotropic": 23.5, "principal_values": [17.4, 25.6, 27.6]}], "localised_orbitals": [{"eV": -0.19, "spin": "up", "filling": 1.0, "share_on_the_near_atoms": 0.58, "largest_shares": {"Si123": 0.28, "Si128": 0.05, "Si104": 0.05, "Si131": 0.04}}, {"eV": 1.23, "spin": "down", "filling": 0.0, "share_on_the_near_atoms": 0.68, "largest_shares": {"Si123": 0.35}}], "included_correction_for_periodic_images_eV": 0.0}], "passivated_in_HSE06": [{"charge": "0", "net_spin_moment_mu_B": 0, "atoms": [{"atom": "Si123", "bonds_angstrom": {"H132": 1.483, "Si113": 2.356, "Si112": 2.377, "Si131": 2.415}, "bond_angles_degrees": [105.0, 105.8, 106.2, 109.1, 113.4, 116.7], "iao_charge": 0.01, "iao_charge_in_the_clean_stack": 0.01}, {"atom": "H132", "bonds_angstrom": {"Si123": 1.483}, "iao_charge": -0.06, "iao_charge_in_the_clean_stack": -0.06}], "distances_across_the_defect_angstrom": {"Si123–H132": 1.48}, "largest_move_of_a_host_atom_angstrom": {"within 5 Å": 0.0, "beyond": 0.01}, "included_correction_for_periodic_images_eV": 0.0, "near_atoms_angstrom": {"Si123": [-0.18, 0.56, -0.45], "H132": [0.18, -0.56, 0.45], "Si113": [1.69, 0.92, -1.83], "Si112": [-2.0, -0.22, -1.77], "Si131": [-0.51, 2.65, 0.72], "O190": [-2.08, -0.83, 2.07], "O219": [0.35, -0.34, 3.02], "O220": [2.56, -1.17, 1.85], "O221": [0.92, 3.25, 1.22], "O191": [-1.48, 2.6, 2.01], "Si7": [-1.22, -0.42, 3.39], "Si162": [1.68, -1.28, 3.19], "Si155": [3.58, 1.62, -0.6], "Si147": [-4.05, -0.09, -0.55], "O254": [1.02, -4.04, 1.1], "Si104": [1.11, 2.67, -3.3], "Si128": [-1.36, 4.12, -0.85], "Si110": [-2.55, 1.43, -3.34], "O233": [1.26, -2.81, 3.41]}}], "hydrogen's_vibrations_in_r²SCAN": {"charge": "0", "stretches_with_only_that_bond's_atoms_moving_per_cm": [{"bond": "Si123–H132", "length_angstrom": 1.485, "with_H": {"harmonic": 2211, "anharmonic_fundamental": 2145}, "with_D": {"harmonic": 1591, "anharmonic_fundamental": 1556}}], "harmonic_modes_of_its_H_with_all_other_atoms_held_per_cm": [608, 621, 2177], "their_zero_point_energy_eV": {"H": 0.211, "D": 0.149}}, "run_times": ["r²SCAN relaxation in our DFT code, 33 runs (256 to 258 atoms): 65 to 490 s each on 16 vCPUs (AMD EPYC).", "search of the defect's forms with the learned potential PET-MAD, 4 runs (256 to 258 atoms): 205 to 329 s each on 16 vCPUs (AMD EPYC, Intel Xeon).", "r²SCAN single point with a search for lower states in our DFT code, 8 runs (256 to 258 atoms): 109 to 434 s each on 16 vCPUs (AMD EPYC).", "r²SCAN rough single points on the proposed forms in our DFT code, 6 runs (256 to 258 atoms): 33 to 130 s each on 16 vCPUs (AMD EPYC, Intel Xeon).", "HSE06 relaxation in our DFT code, 5 runs (257 to 258 atoms): 15 to 23 s each on one H200.", "HSE06 single point with a search for lower states in our DFT code, 8 runs (256 to 258 atoms): 32 to 42 s each on one H200.", "HSE06 relaxation in our DFT code, 3 runs (256 atoms): 296 to 433 s each on 16 vCPUs (AMD EPYC).", "HISS single point with a search for lower states in our DFT code, 5 runs (256 to 257 atoms): 46 to 77 s each on one H200.", "TASK single point with a search for lower states in our DFT code, 4 runs (256 to 257 atoms): 117 to 278 s each on 16 vCPUs (AMD EPYC).", "relaxations with a learned potential, and not DFT, 7 runs (257 to 258 atoms): 6 to 12 s each on one shared H100.", "r²SCAN displacements of hydrogen in our DFT code (257 atoms): 379 s on 16 vCPUs (AMD EPYC)."]}